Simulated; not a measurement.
{"formula": "RhSF", "space_group": "P3m1", "property": "spin–orbit splittings at the band edges", "method": {"name": "r²SCAN with spin–orbit coupling", "program": "dft", "known_error": "In our tests on 11 semiconductors with no atom heavier than tellurium, r²SCAN's split-off energies were typically 5% under the measured ones (in Carrier and Wei, arXiv:cond-mat/0403409), while its gaps are usually too narrow, and its spin splittings have had only one test against measurement (Sakano et al., arXiv:1205.3005)."}, "notes": ["The bands, and so the gap, were made self-consistent with spin–orbit coupling, with no atom moved.", "Coordinates of k are in the reciprocal axes of the conventional cell.", "The remaining notes are on the crystal's structure and ground state.", "In our tests on compounds of Rh, Ir, Pd, Pt or Au with oxygen or a halogen, the gap in r²SCAN+rVV10 was typically 30 to 50% narrower than HSE06's, which may itself be too wide."], "caution": "Some of these results are doubtful; see the notes after them.", "structure": {"cell": {"a": 3.276, "c": 4.817}, "sites": [["Rh", "1a", 0, 0, 0], ["S", "1b", "1/3", "2/3", 0.2467], ["F", "1c", "2/3", "1/3", 0.7524]], "relaxed_in": "r²SCAN+rVV10", "starting_structure": "a guess, made by putting other elements into another crystal's structure, and relaxing or resizing it with learned potentials"}, "values": {"r²SCAN_gap_without_the_coupling_eV": 1.18, "r²SCAN_gap_with_the_coupling_eV": 1.11, "valence_top_at": "near k = (0.01, 0.01, 0)", "conduction_bottom_at": "K", "valence_spin_splitting_meV": 6, "valence_spin_splitting_coefficient_α_eV_Å": 0.1, "conduction_spin_splitting_meV": 120}, "ground_state": {"method": "r²SCAN+rVV10", "program": "dft", "energy_above_hull_meV_per_atom": 0, "magnetic_order": "none"}, "notes_on_the_results": {"notes": ["r²SCAN's gap with the coupling, 1.11 eV, is well under HSE06's with spin–orbit coupling, 1.98, which can make the spin splittings many times too large.", "Without the coupling, neither edge is a threefold level that lies clear of the other bands, so no split-off energy is given.", "Spins at the valence edge: the band's two branches lie 6.4 meV apart. The edge lies 0.033 Å⁻¹ from Γ, where time reversal makes them meet, and under 1 meV higher than the band there. Near Γ they part by 2αk, with a linear coefficient α of 0.10 eV Å across [0 0 1] and next to nothing along it. The spins circle round the point at right angles to k, in Rashba's pattern. Their component along any one axis makes up at most 50% of their squared length, with each direction of k weighted by its splitting squared. By the same measure, Rashba's pattern makes up 100%.", "Spins at the conduction edge: the band's two branches lie 118 meV apart, with their spins along [0 0 1]. The edge is a valley away from the k-points at which time reversal makes them meet, so it has no linear coefficient."]}, "run_times": {"this_property": ["r²SCAN single point, 2 runs (3 atoms): 3 s (972 k-points) and 4 s (240 k-points) on 4 vCPUs.", "r²SCAN single point with band energies, 3 runs (3 atoms, 240 k-points): from 3 s (bands at 17 k-points) to 6 s (bands at 193 k-points) on 4 vCPUs (AMD EPYC), summing to 13 s.", "r²SCAN+SOC single point with band energies (3 atoms, 240 k-points, with a search for the band edges over many further k-points): 8 s on 4 vCPUs (Intel Xeon).", "Together these used 1.9 vCPU-minutes."]}}